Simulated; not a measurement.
{"material": "amorphous La₀.₇Al₀.₃O₁.₅ on GaN", "family": "amorphous insulators on GaN and silicon carbide", "design": {"channel": "GaN", "host": "La", "guest": "Al", "share": 0.3, "nitrogen": 0}, "what": "one cell of amorphous La₀.₇Al₀.₃O₁.₅", "formula": "Al12La28O60", "method": "Quenched from the melt with the learned potential PET-MAD, which also gave the vibrations, and relaxed with its cell in r²SCAN (our DFT code). The gap with vibrations is from one snapshot, so its difference from the gap at rest is noisy. A gap is at Γ. It passes over one filled level for every 20 anions, and up to as many empty ones that are spread over fewer than ten atoms. The optical permittivity is from r²SCAN in VASP.", "check_against_measurements": {"summary": "Barriers for holes were compared with 18 photoemission values from three groups, mostly of simple oxides on GaN. A change of insulator within one group's values was 0.63 eV off, against 1.03 eV for predicting no change, but among the metal oxides alone it was hardly better than predicting no change. Barriers for electrons failed the same check (1.6 eV off, no better than no change), and oxynitrides, the interface's own dipole and the other properties are unchecked.", "properties": {"barrier for holes": {"bar": "missed, with an error in a change of 0.63 eV, where 0.5 was allowed and predicting no change gives 1.03", "least_change_taken_as_resolved": "0.65 eV"}}, "failed": {"barrier for electrons": "an error in a change of 1.63 eV, against a bar of 0.50 and 1.60 for predicting no change"}}, "known_limit": "Against 12 measured cases on GaN and SiC, ten of this method's conduction edges were within about 0.8 eV, as often high as low. MgO's was about 3 eV too low, and that of an oxide of Al and Ti 1.5 eV too high. So a change in the barrier for electrons between insulators was no better than predicting none.", "caveats": ["By our own rule, a cell is partly crystallised if its cations' strongest Bragg peak is over half a perfect crystal's. Glassy ones have 0.15 to 0.4 of it, and some lie between.", "The hybrid's gaps of these glasses can miss those of real films by about 2 eV either way. Silica's is 9.9 eV against a measured 8.9 (Afanas'ev and Stesmans, 2000), and MgO's barriers on GaN are 2.3 eV for holes and 0.1 for electrons, against a measured 1.2 and 2.8 (Supardan and colleagues, 2019)."], "quench_ps": 13.8, "partly_crystallised": false, "density_g_cm3": 5.592, "optical_permittivity_zz": 3.9, "gap_ev": {"r2scan": 4.242, "hse06": 5.269, "dielectric_dependent_pbe0": 6.067, "dielectric_dependent_pbe0_with_vibrations": 5.41}, "cations": {"Al": {"anions_around": 4.083, "median_bond_angstrom": 1.768}, "La": {"anions_around": 6.857, "median_bond_angstrom": 2.497}}, "largest_force_left_ev_angstrom": 0.041, "structure_from_learned_potential": {"lattice_angstrom": [[11.582, 0.0, 0.0], [0.0, 11.582, 0.0], [0.0, 0.0, 11.582]], "sites_fractional": [["O", 0.8549, 0.9796, 0.0867], ["Al", 0.7048, 0.4432, 0.4449], ["La", 0.7929, 0.6731, 0.2145], ["O", 0.3779, 0.7677, 0.1402], ["Al", 0.3772, 0.8719, 0.024], ["O", 0.6747, 0.1558, 0.055], ["La", 0.4383, 0.2373, 0.6606], ["Al", 0.5142, 0.0037, 0.4383], ["O", 0.9289, 0.8434, 0.8518], ["La", 0.7555, 0.29, 0.6955], ["La", 0.3189, 0.3967, 0.1265], ["O", 0.6452, 0.9593, 0.5125], ["O", 0.285, 0.2196, 0.9866], ["O", 0.2296, 0.1995, 0.6985], ["O", 0.0083, 0.4871, 0.4697], ["La", 0.9819, 0.1156, 0.2349], ["O", 0.419, 0.8989, 0.3838], ["O", 0.6008, 0.5555, 0.8605], ["La", 0.0787, 0.7188, 0.7824], ["O", 0.7921, 0.5498, 0.3714], ["O", 0.2012, 0.1889, 0.2051], ["La", 0.5009, 0.6297, 0.0325], ["O", 0.8394, 0.3228, 0.9041], ["O", 0.4266, 0.0843, 0.8048], ["O", 0.8792, 0.2769, 0.1848], ["O", 0.0587, 0.715, 0.577], ["O", 0.245, 0.3899, 0.5572], ["O", 0.4059, 0.4354, 0.779], ["O", 0.5105, 0.3831, 0.0126], ["La", 0.7348, 0.1569, 0.4212], ["La", 0.0155, 0.8622, 0.3974], ["La", 0.7669, 0.6968, 0.8737], ["O", 0.4294, 0.7984, 0.9033], ["O", 0.0038, 0.0889, 0.7773], ["O", 0.0619, 0.0002, 0.5621], ["O", 0.8571, 0.0139, 0.3396], ["La", 0.987, 0.4373, 0.2482], ["O", 0.7131, 0.4879, 0.6046], ["La", 0.5632, 0.9543, 0.7145], ["La", 0.4718, 0.7065, 0.3478], ["O", 0.0578, 0.113, 0.0161], ["O", 0.2407, 0.0596, 0.4072], ["O", 0.4348, 0.052, 0.5604], ["La", 0.2021, 0.0648, 0.8469], ["Al", 0.1536, 0.219, 0.0633], ["O", 0.8202, 0.3385, 0.4827], ["La", 0.1931, 0.5873, 0.4816], ["La", 0.9832, 0.46, 0.9312], ["Al", 0.0111, 0.1282, 0.6301], ["O", 0.3783, 0.6384, 0.5003], ["La", 0.5297, 0.6028, 0.6276], ["La", 0.6634, 0.9724, 0.1636], ["O", 0.0706, 0.6716, 0.9876], ["La", 0.8692, 0.6135, 0.5629], ["O", 0.6704, 0.8176, 0.3009], ["O", 0.494, 0.5313, 0.2156], ["La", 0.0166, 0.8746, 0.046], ["La", 0.1813, 0.6849, 0.1677], ["O", 0.4646, 0.9862, 0.0736], ["O", 0.2804, 0.6452, 0.7675], ["O", 0.2263, 0.8776, 0.7568], ["O", 0.399, 0.3278, 0.3005], ["La", 0.4902, 0.1668, 0.9703], ["Al", 0.5312, 0.4198, 0.8648], ["O", 0.6175, 0.22, 0.5763], ["O", 0.8624, 0.1302, 0.5902], ["Al", 0.6997, 0.8301, 0.4508], ["O", 0.857, 0.5092, 0.0962], ["La", 0.2398, 0.2523, 0.3996], ["Al", 0.2863, 0.5102, 0.8371], ["La", 0.2894, 0.9886, 0.2337], ["Al", 0.5178, 0.4172, 0.3196], ["Al", 0.3439, 0.7821, 0.7789], ["La", 0.7179, 0.3491, 0.1043], ["O", 0.1879, 0.5114, 0.2633], ["O", 0.6152, 0.7147, 0.4967], ["O", 0.675, 0.7336, 0.0557], ["O", 0.2331, 0.9179, 0.0174], ["Al", 0.1689, 0.3364, 0.6766], ["O", 0.5728, 0.0752, 0.3191], ["O", 0.0945, 0.9441, 0.2224], ["La", 0.8573, 0.1213, 0.9358], ["O", 0.103, 0.3635, 0.0737], ["O", 0.8422, 0.807, 0.4954], ["O", 0.0348, 0.2717, 0.3762], ["O", 0.6574, 0.3531, 0.3096], ["Al", 0.9701, 0.3432, 0.4928], ["O", 0.3104, 0.5406, 0.986], ["O", 0.7048, 0.7992, 0.7278], ["O", 0.1577, 0.4354, 0.7938], ["O", 0.7336, 0.0541, 0.7901], ["La", 0.8578, 0.9385, 0.6801], ["O", 0.582, 0.2904, 0.8066], ["O", 0.0301, 0.2862, 0.622], ["La", 0.274, 0.9181, 0.5438], ["O", 0.9809, 0.7306, 0.2249], ["O", 0.4334, 0.8104, 0.663], ["O", 0.2019, 0.7665, 0.3625], ["O", 0.9148, 0.5895, 0.7777], ["O", 0.5505, 0.4805, 0.4519]]}, "structure_after_r2scan": {"lattice_angstrom": [[11.256, 0.071, 0.241], [0.071, 11.585, 0.109], [0.241, 0.109, 11.785]], "sites_fractional": [["O", 0.8701, 0.9622, 0.0626], ["Al", 0.6853, 0.4344, 0.4718], ["La", 0.7911, 0.6417, 0.2316], ["O", 0.3872, 0.7715, 0.1301], ["Al", 0.4068, 0.8746, 0.0128], ["O", 0.687, 0.1512, 0.0514], ["La", 0.4363, 0.2674, 0.6471], ["Al", 0.5041, 0.0284, 0.4129], ["O", 0.9371, 0.8335, 0.8174], ["La", 0.7585, 0.2757, 0.6992], ["La", 0.3328, 0.3811, 0.1329], ["O", 0.6262, 0.9646, 0.4904], ["O", 0.305, 0.2106, 0.0141], ["O", 0.2463, 0.2567, 0.7598], ["O", 0.0064, 0.5347, 0.5527], ["La", 0.9857, 0.0644, 0.2108], ["O", 0.4108, 0.9149, 0.3711], ["O", 0.6108, 0.5628, 0.8747], ["La", 0.0801, 0.6917, 0.7424], ["O", 0.7586, 0.5532, 0.403], ["O", 0.1573, 0.2093, 0.213], ["La", 0.5129, 0.6206, 0.0456], ["O", 0.8424, 0.3137, 0.8937], ["O", 0.4312, 0.0896, 0.7847], ["O", 0.8703, 0.2376, 0.2317], ["O", 0.0698, 0.8139, 0.5726], ["O", 0.255, 0.3855, 0.5658], ["O", 0.4129, 0.453, 0.7904], ["O", 0.5253, 0.3813, 0.0162], ["La", 0.7532, 0.157, 0.4147], ["La", 0.018, 0.8186, 0.3736], ["La", 0.762, 0.7247, 0.8767], ["O", 0.4507, 0.8004, 0.8917], ["O", 0.0095, 0.0824, 0.7724], ["O", 0.1641, 0.1033, 0.5858], ["O", 0.8427, 0.9895, 0.3191], ["La", 0.0054, 0.3966, 0.2334], ["O", 0.6781, 0.4781, 0.6246], ["La", 0.5728, 0.9719, 0.6898], ["La", 0.4539, 0.7131, 0.3489], ["O", 0.0688, 0.1132, 0.0073], ["O", 0.1467, 0.0004, 0.3664], ["O", 0.3998, 0.1033, 0.5016], ["La", 0.2212, 0.0814, 0.8367], ["Al", 0.1551, 0.2206, 0.0617], ["O", 0.825, 0.3506, 0.5046], ["La", 0.1927, 0.5444, 0.4394], ["La", 0.9617, 0.4623, 0.9276], ["Al", 0.0289, 0.1546, 0.6414], ["O", 0.3453, 0.6452, 0.506], ["La", 0.4851, 0.6072, 0.6348], ["La", 0.6793, 0.9603, 0.1652], ["O", 0.0622, 0.6774, 0.9697], ["La", 0.8089, 0.6268, 0.5882], ["O", 0.6571, 0.8005, 0.3006], ["O", 0.4985, 0.5219, 0.2369], ["La", 0.0532, 0.8796, 0.9742], ["La", 0.1729, 0.6646, 0.1411], ["O", 0.5033, 0.9787, 0.0566], ["O", 0.297, 0.6577, 0.7757], ["O", 0.2032, 0.8751, 0.7839], ["O", 0.3853, 0.3179, 0.3161], ["La", 0.5073, 0.1596, 0.9549], ["Al", 0.5436, 0.4265, 0.8684], ["O", 0.6249, 0.1953, 0.5834], ["O", 0.8997, 0.123, 0.5697], ["Al", 0.6844, 0.8291, 0.4439], ["O", 0.8467, 0.4749, 0.1149], ["La", 0.2281, 0.2096, 0.4127], ["Al", 0.2888, 0.5259, 0.8529], ["La", 0.2743, 0.9428, 0.2212], ["Al", 0.5037, 0.4071, 0.3439], ["Al", 0.3411, 0.8014, 0.7885], ["La", 0.7077, 0.324, 0.1376], ["O", 0.2001, 0.4935, 0.2437], ["O", 0.5956, 0.7188, 0.5084], ["O", 0.6858, 0.7221, 0.0677], ["O", 0.265, 0.9371, 0.0058], ["Al", 0.1694, 0.3657, 0.6931], ["O", 0.5896, 0.0912, 0.3017], ["O", 0.0863, 0.8694, 0.1725], ["La", 0.8606, 0.1149, 0.926], ["O", 0.1005, 0.3634, 0.0499], ["O", 0.8319, 0.8041, 0.4829], ["O", 0.0669, 0.3473, 0.4151], ["O", 0.6515, 0.3466, 0.3404], ["Al", 0.9726, 0.3885, 0.528], ["O", 0.3102, 0.5444, 0.9994], ["O", 0.7155, 0.8078, 0.7087], ["O", 0.1517, 0.4779, 0.7951], ["O", 0.7379, 0.0596, 0.7798], ["La", 0.8826, 0.9336, 0.6579], ["O", 0.5811, 0.2958, 0.8037], ["O", 0.0243, 0.3114, 0.653], ["La", 0.2541, 0.9213, 0.545], ["O", 0.9918, 0.6418, 0.2682], ["O", 0.4126, 0.8433, 0.66], ["O", 0.2248, 0.7455, 0.3276], ["O", 0.8933, 0.5947, 0.7844], ["O", 0.5175, 0.4528, 0.483]]}, "run_times": ["r²SCAN and HSE06 on the channel's crystal in our DFT code (4 atoms): 11 s on 16 vCPUs (Intel Xeon).", "melt, quench and vibrations of the glass with PET-MAD, 6 runs (100 atoms): 1,392 to 1,941 s each on 4 vCPUs (AMD EPYC).", "r²SCAN relaxation of the glass in our DFT code, 6 runs (100 atoms): 110 to 1,092 s each on 16 vCPUs (AMD EPYC, Intel Xeon).", "levels of the glass in our DFT code, once with HSE06 and twice with dielectric-dependent PBE0, 6 runs (100 atoms): 223 to 820 s each on 16 vCPUs (AMD EPYC, Intel Xeon).", "melt and quench of the insulator on the channel with PET-MAD, 10 runs (277 atoms): 650 to 2,382 s each on 16 vCPUs (AMD EPYC, Intel Xeon).", "r²SCAN relaxation of the stack in our DFT code, 10 runs (367 atoms): 335 to 1,178 s each on 16 vCPUs (AMD EPYC, Intel Xeon)."]}